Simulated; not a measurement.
{"formula": "Cr2XeF10", "space_group": "P-1", "property": "Bader charges", "method": {"name": "r²SCAN+U+rVV10 (U = 1 eV on Cr), with Bader's analysis of the density", "program": "our DFT code", "known_error": "In our tests on over 100 crystals, our DFT code's and VASP's mean charges of an element differed by 0.01 e in the median, and by about 0.3 e at most, in perchlorates, where our DFT code's match a calculation with all the electrons."}, "notes": ["Sites are numbered by element in the order of the structure's list, and are given only where an element's atoms differ by 0.05 e or more.", "A Bader charge is not an oxidation state: in a salt it's usually smaller, and in an alloy it also counts how the atoms share the space.", "Our own script averages the atoms' charges, and gives any maximum of the density on a bond between two like atoms of a non-metal or metalloid to those atoms.", "The values leave out spin–orbit coupling.", "The remaining notes are on the crystal's structure and ground state.", "In our tests on five chlorides and bromides, the gap in r²SCAN with a U was up to 1.5 eV too narrow. We have tested no fluoride, whose gap may be several eV too narrow.", "r²SCAN+U+rVV10 can choose the wrong magnetic order, or give one to a crystal that really has none."], "caution": "The crystal's structure or ground state is in some doubt; see the notes after the results.", "structure": {"cell": {"a": 8.357, "b": 9.118, "c": 10.274, "alpha": 77.2, "beta": 81.1, "gamma": 87.84}, "sites": [["Cr", "2i", 0.0856, 0.3406, 0.2085], ["Cr", "2i", 0.1039, 0.7443, 0.0608], ["Cr", "2i", 0.2143, 0.2522, 0.5241], ["Cr", "2i", 0.2899, 0.0802, 0.8749], ["Xe", "2i", 0.2999, 0.8784, 0.4301], ["Xe", "2i", 0.4223, 0.4843, 0.7745], ["F", "2i", 0.0554, 0.6496, 0.926], ["F", "2i", 0.0611, 0.5635, 0.1845], ["F", "2i", 0.0674, 0.1275, 0.5109], ["F", "2i", 0.0895, 0.654, 0.6744], ["F", "2i", 0.0946, 0.3886, 0.5781], ["F", "2i", 0.1066, 0.1494, 0.2291], ["F", "2i", 0.1036, 0.8394, 0.1871], ["F", "2i", 0.1306, 0.2233, 0.9204], ["F", "2i", 0.1291, 0.9287, 0.9263], ["F", "2i", 0.2213, 0.3493, 0.3395], ["F", "2i", 0.2154, 0.1389, 0.7056], ["F", "2i", 0.2541, 0.3927, 0.0827], ["F", "2i", 0.262, 0.6787, 0.4023], ["F", "2i", 0.3068, 0.7059, 0.0277], ["F", "2i", 0.3375, 0.0457, 0.0348], ["F", "2i", 0.3617, 0.0925, 0.4596], ["F", "2i", 0.405, 0.3306, 0.5222], ["F", "2i", 0.4259, 0.9627, 0.806], ["F", "2i", 0.4098, 0.7003, 0.7382], ["F", "2i", 0.4452, 0.2394, 0.8161]], "relaxed_in": "r²SCAN+U+rVV10 (U = 1 eV on Cr)", "starting_structure": "a measured one from the Crystallography Open Database"}, "values": {"mean_charges_e": {"Cr": 2.32, "Xe": 1.3, "F": -0.59}, "charges_of_unlike_sites_e": {"F1": -0.67, "F2": -0.66, "F3": -0.59, "F4": -0.58, "F5": -0.51, "F6": -0.54, "F7": -0.52, "F8": -0.68, "F9": -0.66, "F10": -0.66, "F11": -0.68, "F12": -0.6, "F13": -0.54, "F14": -0.53, "F15": -0.51, "F16": -0.64, "F17": -0.62, "F18": -0.52, "F19": -0.52, "F20": -0.63}, "mean_basin_volumes_Å3": {"Cr": 6.5, "Xe": 30.7, "F": 14.2}}, "ground_state": {"method": "r²SCAN+U+rVV10", "program": "our DFT code", "energy_above_hull_meV_per_atom": 3, "magnetic_order": "ferrimagnetic", "kind_of_order_is_decided_in_this_method": false}, "notes_on_the_results": {"notes": ["The remaining notes are on the crystal's structure and ground state.", "The magnetic order is undecided, since the lowest states are too close to rank with confidence."]}, "run_times": {"this_property": ["Our DFT code, r²SCAN+U+rVV10 single point with Bader charges (52 atoms, 48 k-points, spin-polarised): 4.0 min on 16 vCPUs (AMD EPYC)."]}}